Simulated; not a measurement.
{"formula": "YIr", "space_group": "Pm-3m", "property": "relaxed structure and ground state", "method": {"name": "r²SCAN+D4", "program": "dft", "in_general": "The crystal is relaxed with density functional theory in a plane-wave PAW code, using r²SCAN+D4, with spin. That is r²SCAN, a meta-GGA functional, with the D4 correction for dispersion forces. DFT starts from a learned potential's guess (PET-MAD or PET-OMat) where that lies near the starting structure, and from the starting structure too where the guess goes far. A few collinear magnetic orders are tried wherever a moment survives, and the relaxation keeps the starting symmetry unless such an order lowers it. All this is at 0 K, for perfectly ordered crystals, without zero-point energy, spin–orbit coupling or a Hubbard U. D4 adds an attraction between pairs of atoms, whose strength goes by their elements, their numbers of neighbours and their estimated charges, and a term for triples. For many elements the pairs' strength can change abruptly with the number of neighbours, which put steps of up to 40 meV per atom in the energies of their measured crystals as we scaled the cells. Such steps turned up with Be, Na, Mg, K, Ca, Cr, Mn, Fe, Co, Ni, Rb, Sr, Tc, Ru, Pd, In, Sn, Cs, Ba, Eu, Re, Os, Tl and Pb, though seldom with some of them. Smaller ones, of up to about 7 meV per atom, also turned up with some of the other elements, most often Mo and W."}, "structure": {"cell": {"a": 3.406}, "sites": [["Y", "1a", 0, 0, 0], ["Ir", "1b", 0.5, 0.5, 0.5]], "relaxed_in": "r²SCAN+D4", "starting_structure": "a measured one from the Crystallography Open Database", "before_relaxation": {"space_group": "Pm-3m", "cell": {"a": 3.4}, "sites": [["Y", "1a", 0, 0, 0], ["Ir", "1b", 0.5, 0.5, 0.5]]}}, "values": {"volume_Å3_per_atom": 19.75, "density_g_per_cm3": 11.82, "formation_energy_eV_per_atom": -0.861, "band_gap_eV": 0.0, "magnetic_order": "antiferromagnetic", "net_spin_moment_μB_per_formula_unit": 0.0, "largest_atomic_spin_moment_μB": 0.21}, "measured": ["Measured at an unlisted temperature: a = 3.400 Å (Zeitschrift für Metallkunde 80, 192, 1989; COD 1523282). The relaxed volume is 0.5% larger."], "notes_on_the_results": {"notes": ["Relaxed YIr: space group Pm-3m, 2 atoms in the primitive cell, 19.75 Å³ per atom, 11.82 g/cm³", "Neighbours: Y has 8 Ir at 2.95 Å and 6 Y at 3.41 Å. Ir has 8 Y at 2.95 Å and 6 Ir at 3.41 Å.", "Formation energy: −0.861 eV per atom, from hcp Y (space group P6_3/mmc, ferromagnetic in r²SCAN+D4, unlike the real metal; the moments lower it by about 40 meV per atom) and fcc Ir (space group Fm-3m).", "Magnetism: undecided, since the lowest states are too close to rank with confidence. The results here are for one of them, which is antiferromagnetic, with no net moment. Spins are opposed in 1/3 of the Ir–Ir pairs at 3.41 Å and in 2/3 at 4.82 Å. The spins form alternating (100) layers, 3.4 Å apart. The moments within atomic spheres, whose radii are about 0.4 of each atom's shortest bond and so grow with it, are Ir ±0.21 μB. DFT often gives a metal weak moments that the real one lacks, so these may not be real.", "This is the lowest state found from six collinear starts. On the structure relaxed from parallel spins, rougher runs with fewer k-points give the states these energies in meV per Ir, by the share of Ir–Ir pairs that are opposed: parallel, 0; this order (1/3 at 3.41 Å), +2.3; no moments, +9.7. With each relaxed and with the full k-points, this state lies 2.9 meV per Ir below parallel spins.", "This order strains the crystal by up to 0.9%, which is averaged out in the structure above.", "Band gap (r²SCAN+D4): none, as the valence and conduction bands overlap, by at least 0.43 eV. The density of states at the Fermi level, averaged over about 0.1 eV, is 0.26 per eV per atom."]}, "run_times": {"this_calculation": ["r²SCAN+D4 single point, 9 runs: from 5 s (2 atoms, 1,372 k-points, spin-polarised, light settings) to 36 s (8 atoms, 432 k-points, spin-polarised, light settings) on 4 vCPUs (Intel Xeon), summing to 1.9 min.", "r²SCAN+D4 relaxation, 5 runs (spin-polarised): from 8 s (2 atoms, 2,916 k-points, 4 steps) to 31 s (4 atoms, 486 k-points, 9 steps) on 4 vCPUs (Intel Xeon), summing to 1.7 min.", "r²SCAN+D4 relaxation (4 atoms, 2,744 k-points, spin-polarised, 5 steps): 10 s on 16 vCPUs (AMD EPYC).", "r²SCAN+D4 single point (4 atoms, 686 k-points, spin-polarised, light settings): 12 s on 4 vCPUs (Intel Xeon).", "r²SCAN+D4 single point with band energies, 2 runs (4 atoms, 2,744 k-points, spin-polarised): 13 s (bands at 256 k-points) and 18 s (bands at 813 k-points) on 16 vCPUs.", "r²SCAN+D4 single point with band energies, 2 runs (4 atoms, 2,744 k-points, spin-polarised): 32 s (bands at 44 k-points) and 35 s (bands at 61 k-points) on 4 vCPUs (Intel Xeon).", "Together these used 30 vCPU-minutes."]}}